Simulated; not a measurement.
{"formula": "CsKLiCl3", "space_group": "Cmcm", "property": "electric field gradients and quadrupole couplings", "method": {"name": "r²SCAN+rVV10", "program": "dft", "known_error": "In our tests on 74 crystals, 83 quadrupole couplings of various elements lay typically 10% from the measured ones, and within 25% four times in five, though small ones can be far off."}, "notes": ["The gradients are for atoms at rest. Vzz is the tensor's principal value of largest size. A coupling is the size of eQVzz/h, for the isotope's tabulated quadrupole moment Q (Stone, IAEA, INDC(NDS)-0833, 2021). A site's number counts its element's sites in the structure's order.", "The remaining notes are on the crystal's structure and ground state.", "The gap of a halide in r²SCAN+rVV10 is typically 25 to 35% too narrow, by our tests."], "caution": "Some of these results are doubtful; see the notes after them.", "values": {"sites": {"Cs": {"Vzz_1e21_V_per_m2": -1.17, "asymmetry": 0.81, "isotope": "133Cs", "quadrupole_coupling_size_MHz": 0.097, "highest_NQR_line_MHz": 0.019}, "K": {"Vzz_1e21_V_per_m2": -1.21, "asymmetry": 0.65, "isotope": "39K", "quadrupole_coupling_size_MHz": 1.76, "highest_NQR_line_MHz": 0.939}, "Li": {"Vzz_1e21_V_per_m2": -0.091, "asymmetry": 0.15, "isotope": "7Li", "quadrupole_coupling_size_MHz": 0.088, "highest_NQR_line_MHz": 0.044}, "Cl1": {"Vzz_1e21_V_per_m2": 3.7, "asymmetry": 0.51, "Vzz_axis": "along a", "isotope": "35Cl", "quadrupole_coupling_size_MHz": 7.31, "highest_NQR_line_MHz": 3.81}, "Cl2": {"Vzz_1e21_V_per_m2": 1.95, "asymmetry": 0.69, "Vzz_axis": "towards a neighbouring Li", "isotope": "35Cl", "quadrupole_coupling_size_MHz": 3.86, "highest_NQR_line_MHz": 2.08}}}, "structure": {"cell": {"a": 4.331, "b": 14.518, "c": 11.721}, "sites": [["Cs", "4c", 0, 0.264, 0.25], ["K", "4a", 0, 0, 0], ["Li", "4c", 0, 0.5438, 0.25], ["Cl", "4c", 0, 0.956, 0.25], ["Cl", "8f", 0, 0.3672, 0.5851]], "relaxed_in": "r²SCAN+rVV10", "starting_structure": "a calculated one from the Alexandria database"}, "ground_state": {"method": "r²SCAN+rVV10", "program": "dft", "energy_above_hull_meV_per_atom": 36, "magnetic_order": "none"}, "notes_on_the_results": {"notes": ["By Löwdin's projections, Cl1's p orbital along the axis of Vzz holds 1.87 electrons, and the two across it 1.91 each on average; Cl2's p orbital along the axis of Vzz holds 1.89 electrons, and the two across it 1.90 each on average. These counts move charge from anions to cations, so they compare only between sites with like neighbours, and to about 0.03 electron. In our tests an imbalance of under 0.2 electron followed the gradient poorly.", "Where the asymmetry is near 1, Vzz's sign and axis say little."]}, "run_times": {"this_property": ["r²SCAN+rVV10 single point with electric field gradients (12 atoms, 120 k-points): 24 s on 4 vCPUs (Intel Xeon).", "r²SCAN+rVV10 single point (12 atoms, 120 k-points): 38 s on 4 vCPUs (Intel Xeon).", "Together these used 4.1 vCPU-minutes."]}}